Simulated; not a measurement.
{"formula": "MgGeO3", "space_group": "Cmcm", "property": "point defect", "of": {"defect": "Li on Mg's site"}, "method": {"name": "r²SCAN supercell at one k-point, searched from several starting structures in PBEsol, relaxed in VASP, given its energies by single points in our DFT code, corrected for its size, and set against HSE06's band edges", "program": "VASP 6.6.1 for the supercells' structures, with our DFT code for their energies, our DFT code for the band edges and the permittivity, and pydefect 0.10.1 for the correction", "known_error": "Twenty-four acceptors' levels were 0.26 eV from measured ones on average, and mostly too deep, and localised holes were up to 0.8 eV too deep; formation energies were 0.5 eV off for Schottky and Frenkel pairs, nearly all in halides, and a like calculation of neutral oxygen vacancies was 0.8 eV off. All those tests but the oxygen vacancies' had VASP's energies for the supercells, and not our DFT code's. The cells weren't relaxed again in our DFT code, which would usually change the energies only slightly. A capture's relaxation and emission peak are more sensitive to that."}, "notes": ["Charges from +1 to −1 were calculated, in a supercell of 120 atoms whose images lie 10.9 Å apart. There, at one mean-value k-point, away from Γ, VASP relaxed nine defect structures with PBEsol, and then, with r²SCAN, the best at each charge that the defect held. A relaxation stops, often at its first step in the second functional, once it is predicted to gain under 4 meV more in the first or 8 meV in the second, and that gain is counted. One that runs out of steps may have up to 50 meV left. The size correction (after Kumagai and Oba) uses a static permittivity of 11 to 36 by axis.", "The remaining notes are on the crystal's structure and ground state.", "The gap in r²SCAN is typically 20 to 30% too narrow, by our tests."], "caution": "Some of these results are doubtful; see the notes after them.", "values": {"host_band_gap_eV": 4.73, "stable_charges": [0, -1], "further_charges_may_be_stable": true, "transition_levels": [{"charges": "0/-1", "above_valence_band_eV": 1.32, "below_conduction_band_eV": 3.41, "kind": "hole localised at the defect"}], "formation_energy_with_fermi_level_at_valence_band_top_eV": {"+1": null, "0": 0.98, "-1": 2.3}, "formation_energy_with_fermi_level_in_mid_gap_eV": -0.07, "growth_for_these_energies": {"favours_the_defect": "most", "chemical_potentials_from_elements_at_0_K_eV": {"Li": -3.12, "Mg": -5.16}, "in_equilibrium_with": ["the phases into which the crystal would decompose, in its place", "O₂ gas at 1000 K and 1 bar", "solid GeO₂ from the Materials Project", "solid Mg₂GeO₄ from the Materials Project", "solid Li₄Ge₅O₁₂ from the Materials Project"]}, "unpaired_electrons": {"0": 1, "-1": 0}, "capture_of_a_carrier": {"charge_before": 0, "captures": "electron", "zero_phonon_line_eV": 3.41, "relaxation_energy_eV": 1.43, "mean_phonon_energy_meV": 70, "huang_rhys_factor": 20.3, "classical_barrier_to_nonradiative_capture_eV": 0.69, "emission_peak_if_radiative_eV": 1.99, "emission_width_at_300_K_eV": 0.8}}, "structure": {"cell": {"a": 2.809, "b": 9.342, "c": 6.931}, "sites": [["Mg", "4c", 0, 0.26, 0.25], ["Ge", "4a", 0, 0, 0], ["O", "4c", 0, 0.9169, 0.25], ["O", "8f", 0, 0.3691, 0.5599]], "relaxed_in": "r²SCAN", "starting_structure": "a calculated one from the Materials Project"}, "ground_state": {"method": "r²SCAN", "program": "our DFT code", "energy_above_hull_meV_per_atom": 140, "magnetic_order": "none"}, "notes_on_the_results": {"notes": ["Aligned by the mean electrostatic potential, HSE06's valence-band top lies 0.85 eV below r²SCAN's, and its conduction-band bottom 0.23 eV above r²SCAN's, whose gap is 3.65 eV with the supercell's settings. Unless it is said below, a deep level stays put while those edges move, so its depth changes by that edge's shift.", "The formation energies and levels are from single points in our DFT code with r²SCAN, at the same k-point, on the structures that VASP relaxed: the perfect cell's and the defect's at charges of +1 and −1, and also as the trapped hole distorts it. The elements' energies are our DFT code's too, as the chemical potentials are. The structures, the spins, the orbitals that decide which states count and the relaxation that follows a capture are VASP's. So are r²SCAN's own gap and band edges above, and the energy by which the perfect crystal traps a carrier, which therefore compares only roughly with the energies here.", "At the level (0/−1) the hole is localised on a pair of O that were 2.61 Å apart. Its energy is taken from the orbital that it empties, in the distorted cell with that orbital filled, since r²SCAN would spread it out, and moves with the valence-band top from r²SCAN to HSE06. It isn't known whether the defect can turn positive, since no starting structure put a second hole into the first one's distortion.", "At a charge of −1, it has 8 O at 1.94 to 2.42 Å, where Mg had 8 O at 2.03 to 2.38 Å. At a charge of 0 the defect has the localised hole. It is shared by two O, which close from 2.61 to 2.26 Å and hold 56% and 32% of its orbital.", "At a charge of +1 it or the atoms near it can rearrange, but the best such structure that was found didn't come out stable: it has 6 O at 1.99 to 2.15 Å, where Mg had 8 O at 2.03 to 2.38 Å (of which 2 O are now 2.72 to 2.80 Å away), and lies 0.3 Å off the site, and two O have formed a bond of 1.53 Å.", "These energies put the crystal 132 meV per atom above its competing phases of other formulas, so it is taken as level with them, which narrows the chemical potentials' range or fixes them.", "At a charge of 0 the defect can capture an electron from the conduction-band bottom, which frees 3.41 eV. The atoms then move, by 2.2 amu^½ Å in mass-weighted distance, and give 1.43 eV to phonons, so the emission peaks at 1.99 eV. Of that relaxation, 0.38 eV is the correction for the cell's size, mostly for the ions' polarisation beyond it. The motion and its forces are only those within the cell. By the forces that set off that motion, the phonons' mean energy is 70 meV, and so the Huang–Rhys factor is 20. That makes the band 0.75 eV wide at half its height in the cold, and 0.80 eV at 300 K. The two states' parabolas cross 0.69 eV up, which is the classical barrier to capture without light. Any error in HSE06's gap passes into these energies. Stiff modes rule the phonons' mean energy, so the Huang–Rhys factor is a lower bound. In our tests in GaN, this method's emission peaks were 0.15 to 0.9 eV too low.", "By this method a hole also traps itself in the perfect crystal, by 0.98 eV, so no more than the rest of its depth binds it to the defect.", "O₂ is taken as no richer than at 1000 K and 1 bar, and all else is at 0 K. With the Fermi level less than 2.43 eV below the conduction-band bottom its energy is below zero, so it would form until it had pushed the Fermi level back. No growth is in equilibrium with so unstable a crystal. Its own atoms' chemical potentials are on average 0.13 eV higher than those that are used, and one element's may be many times that, which would shift the formation energies, but not the levels.", "Only the nearest neighbours are listed, so longer bonds may be left out. HSE06 often makes so wide a gap too narrow, by a few tenths of an eV or, in the widest, by over 2 eV, so levels may lie further from one edge or both than is given, and one just inside the true gap may be missed. The edges' error also passes into the formation energies of charged states, and of those with a shallow or localised carrier.", "With two or more holes, this defect may have a lower structure than the search found, since two O atoms can then bond, and not every pair was tried. So the values that this is likeliest to change aren't given, and the others are for the structures that were found.", "The remaining notes are on the crystal's structure and ground state.", "The crystal lies 140 meV per atom above another structure of this formula, a measured one (COD 9000963) in space group C2/c."]}, "run_times": {"this_property": ["Our DFT code, r²SCAN single point, 5 runs: from 8 s (10 atoms, 120 k-points) to 34 s (120 atoms, 1 k-point) on 4 vCPUs, summing to 2.1 min.", "Our DFT code, HSE06 single point with band energies (10 atoms, 81 k-points, bands at 4 k-points): 24 s on 16 vCPUs (AMD EPYC).", "Our DFT code, r²SCAN single point with band energies, 2 runs (10 atoms, 300 k-points): 7 s (bands at 22 k-points) and 18 s (bands at 4 k-points) on 4 vCPUs.", "Our DFT code, r²SCAN DFPT Γ-point phonons, permittivity and Born charges with their ground state (10 atoms, 120 k-points, further k-points of its own for the field's response): 12 s on 16 vCPUs (AMD EPYC).", "pydefect, finite-size charge corrections, 17 runs: 2 to 3 s each on 4 vCPUs (AMD EPYC), summing to 43 s.", "Its runs, timed or not, include those on the perfect crystal, and any on an element, but not those behind its hull of competing phases."]}}